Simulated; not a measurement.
{"formula": "Sc5CoZn4", "space_group": "P4/mmm", "property": "magnetic moments under pressure", "method": {"name": "r²SCAN, from cells of slightly less and more volume with the shape and atoms relaxed, at 0 K", "program": "dft", "known_error": "In our tests of r²SCAN on three strongly magnetic metals, the net moment's fall with pressure was within 12% of the measured one in two of them, but three times too small in YFe₂, and in 29 crystals whose d ln m/d ln V was 1 or more, another meta-GGA found no magnetic order in half, and typically differed by a factor of two in the rest."}, "notes": ["The remaining notes are on the crystal's structure and ground state.", "r²SCAN puts the magnetic metals Cr, Fe and Co too low in energy beside many of their compounds, so one that has been made can seem unstable, most of all where that element is among its competing phases.", "r²SCAN can give a metal moments that are too large, or that the real one lacks, and can choose the wrong order."], "caution": "The crystal's structure or ground state is in some doubt; see the notes after the results.", "values": {"log_moment_slope_with_log_volume": 1.28, "hydrostatic_bulk_modulus_GPa": 84.4}, "structure": {"cell": {"a": 3.283, "c": 16.633}, "sites": [["Sc", "1a", 0, 0, 0], ["Sc", "2g", 0, 0, 0.2036], ["Sc", "2g", 0, 0, 0.4097], ["Co", "1d", 0.5, 0.5, 0.5], ["Zn", "2h", 0.5, 0.5, 0.1015], ["Zn", "2h", 0.5, 0.5, 0.3064]], "relaxed_in": "r²SCAN", "starting_structure": "a calculated one from the Alexandria database"}, "ground_state": {"method": "r²SCAN", "program": "dft", "energy_above_hull_meV_per_atom": 3, "magnetic_order": "ferromagnetic", "kind_of_order_is_decided_in_this_method": false}, "notes_on_the_results": {"notes": ["With 2% less and more volume (steps of 0.02 in ln V), and the shape and atoms relaxed, in the same magnetic order, the pressure changes by +1.76 and −1.62 GPa, which is a bulk modulus of 84.4 GPa. Each 1% of volume changes a by 0.32% and c by 0.35%.", "The integral of the spin density's size, which is 0.25 μB per atom, changes by −2.62% when squeezed and by +2.52% when stretched, so d ln m/d ln V is 1.28. The net moment changes by −0.010 and +0.011 μB per formula unit.", "The remaining notes are on the crystal's structure and ground state.", "The magnetic order is undecided, since the lowest states are too close to rank with confidence."]}, "run_times": {"this_property": ["r²SCAN relaxation in a fixed cell, 5 runs (10 atoms, 484 k-points, spin-polarised): from 18 s (1 step) to 27 s (3 steps) on 16 vCPUs (AMD EPYC), summing to 1.9 min."]}}